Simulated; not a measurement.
{"formula": "Mg3CrRh4", "space_group": "P4/mmm", "property": "relaxed structure and formation energy", "method": {"name": "r²SCAN", "program": "dft", "known_error": "On magnetic metals in our tests, it missed measured formation enthalpies by 0.08 eV per atom and volumes by 2% on average. Its competing phases and elements may have used any of our builds. Put on one zero, their energies agreed within 0.13 meV per atom in nine of ten, but about one magnetic run in fifty ended in another state."}, "notes": ["A learned potential took the relaxation's first steps, and DFT finished it. No distortion of lower symmetry was looked for, except any that an order of spins or orbitals brings, so the crystal may be unstable against one.", "The hull is built from a list of measured and predicted phases of these elements, in the same method. Most of those were relaxed by a learned potential and then loosely by DFT, which in a few left the potential's cell as it was.", "In our tests the cohesive energies of 22 transition metals missed by 0.4 eV per atom on average, and a compound carries its elements' errors in proportion.", "The states at the Fermi level are averaged over about 0.1 eV.", "A label such as Mg1 counts that element's sites, in the structure's order.", "The formation energy is relative to hcp Mg, antiferromagnetic bcc Cr and fcc Rh.", "r²SCAN puts the magnetic metals Cr, Fe and Co too low in energy beside many of their compounds, so one that has been made can seem unstable, most of all where that element is among its competing phases. In our tests, the formation energies of CoSb, Co₂P, Zr₂Co, HfCo₂, FeGe, FeSi and Cr₃Si lay about 0.1 to 0.2 eV per atom above measured ones, but those of Pt's alloys with Cr or Fe (CrPt₃, FePt, FePt₃ and Fe₃Pt) lay about as far below.", "r²SCAN can give a metal moments that are too large, or that the real one lacks, and can choose the wrong order."], "values": {"formation_energy_eV_per_atom": -0.399, "energy_above_hull_meV_per_atom": 19, "cohesive_energy_eV_per_atom": 4.2, "band_gap_eV": 0.0, "states_at_fermi_level_per_eV_per_atom": 0.48, "unenhanced_sommerfeld_coefficient_mJ_per_K2_per_mol_of_atoms": 1.14, "density_g_per_cm3": 7.72, "volume_Å3_per_atom": 14.43, "magnetic_order": "antiferromagnetic", "kind_of_order_is_decided_in_this_method": true, "net_moment_μB_per_formula_unit": 0.0, "dimensions_of_bonding": 3, "is_polar": false, "nearest_neighbours_Å": {"Cr–Rh": 2.6, "Mg–Rh": 2.65}, "neighbours": {"Mg1": "8 Rh at 2.67 Å and 6 Mg (4 at 3.06 and 2 at 3.08 Å)", "Mg2": "8 Rh (4 at 2.65 and 4 at 2.72 Å), 5 Mg (4 at 3.06 and 1 at 3.08 Å) and 1 Cr at 3.09 Å", "Cr": "8 Rh at 2.60 Å, 4 Cr at 3.06 Å and 2 Mg at 3.09 Å", "Rh1": "8 Mg (4 at 2.65 and 4 at 2.67 Å) and 6 Rh (4 at 3.06, 1 at 3.12 and 1 at 3.18 Å)", "Rh2": "4 Cr at 2.60 Å, 4 Mg at 2.72 Å and 5 Rh (1 at 2.87 and 4 at 3.06 Å)"}, "lowest_mixture_of_other_formulas": [{"formula": "Mg2CrRh3", "space_group": "Cmmm", "share_of_atoms": 0.5, "formation_energy_eV_per_atom": -0.388, "structure_is_by_analogy": true}, {"formula": "Mg5CrRh6", "space_group": "Immm", "share_of_atoms": 0.5, "formation_energy_eV_per_atom": -0.428, "structure_is_by_analogy": true}], "energy_above_that_mixture_meV_per_atom": 9}, "structure": {"cell": {"a": 3.058, "c": 12.35}, "sites": [["Mg", "1a", 0, 0, 0], ["Mg", "2g", 0, 0, 0.2498], ["Cr", "1b", 0, 0, 0.5], ["Rh", "2h", 0.5, 0.5, 0.1264], ["Rh", "2h", 0.5, 0.5, 0.3836]], "relaxed_in": "r²SCAN", "before_relaxation": {"source": "a calculated one from the Alexandria database", "space_group": "P4/mmm", "cell": {"a": 3.081, "c": 12.421}, "sites": [["Mg", "1a", 0, 0, 0], ["Mg", "2g", 0, 0, 0.2495], ["Cr", "1b", 0, 0, 0.5], ["Rh", "2h", 0.5, 0.5, 0.127], ["Rh", "2h", 0.5, 0.5, 0.3845]]}}, "notes_on_the_results": {"notes": ["The crystal lies 19 meV per atom above another structure of this formula, one from our own calculations in space group P4/mmm too but with its atoms arranged differently. That structure has a formation energy of −0.418 eV per atom and 14.4 Å³ per atom, and is listed with 8 atoms in its primitive cell. On its own mesh of k-points, that structure's gap is zero in r²SCAN."]}, "run_times": {"relaxation_and_ground_state": ["The learned potential PET-OMat, first guess at the structure, which DFT may not use (8 atoms): 12 s on 4 vCPUs (AMD EPYC).", "r²SCAN single point, 9 runs: from 9 s (8 atoms, 72 k-points, spin-polarised) to 27 s (16 atoms, 196 k-points, spin-polarised, light settings) on 4 vCPUs (AMD EPYC), summing to 2.6 min.", "r²SCAN single point, 5 runs (spin-polarised): from 12 s (16 atoms, 200 k-points, light settings) to 38 s (32 atoms, 128 k-points, light settings) on 16 vCPUs (AMD EPYC), summing to 1.8 min.", "r²SCAN relaxation, 3 runs (spin-polarised): from 11 s (8 atoms, 324 k-points, 5 steps) to 38 s (16 atoms, 390 k-points, 4 steps) on 16 vCPUs (AMD EPYC), summing to 66 s.", "r²SCAN single point with band energies (16 atoms, 390 k-points, bands at 190 k-points, spin-polarised): 46 s on 16 vCPUs (AMD EPYC).", "Together these used 70 vCPU-minutes."]}}